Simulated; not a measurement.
{"formula": "BaSb2B2O7", "space_group": "R32", "property": "point defect", "of": {"defect": "Ba on Sb's site"}, "method": {"name": "r²SCAN supercell at one k-point, searched from several starting structures in PBEsol, corrected for its size, and set against HSE06's band edges", "program": "VASP 6.6.1, with our DFT code for the band edges and the permittivity, and pydefect 0.10.1 for the correction"}, "notes": ["Charges from +3 to −1 were calculated, in a supercell of 72 atoms whose images lie 10.2 Å apart. There, at one mean-value k-point, away from Γ, VASP relaxed 14 defect structures with PBEsol, and then, with r²SCAN, the best at each charge that the defect held. A relaxation stops, often at its first step in the second functional, once it is predicted to gain under 4 meV more in the first or 8 meV in the second, and that gain is counted. One that runs out of steps may have up to 50 meV left. The size correction (after Kumagai and Oba) uses a static permittivity of 12.1 to 14.1 by axis.", "Only the nearest neighbours are listed, so longer bonds may be left out.", "The remaining notes are on the crystal's structure and ground state.", "The gap in r²SCAN is typically 20 to 30% too narrow, by our tests."], "caution": "Some of these results are doubtful; see the notes after them.", "values": {"stable_charges": null, "transition_levels": null}, "structure": {"cell": {"a": 5.102, "c": 22.035}, "sites": [["Ba", "3a", 0, 0, 0], ["Sb", "6c", 0, 0, 0.209], ["B", "6c", 0, 0, 0.4337], ["O", "3b", 0, 0, 0.5], ["O", "18f", 0.0282, 0.5672, 0.0749]], "relaxed_in": "r²SCAN", "starting_structure": "a calculated one, made by putting other elements into a structure from the Materials Project or the Crystallography Open Database and relaxing it with the learned potential PET-OMat"}, "ground_state": {"method": "r²SCAN", "program": "our DFT code", "energy_above_hull_meV_per_atom": 8, "magnetic_order": "none"}, "notes_on_the_results": {"notes": ["The band edges are HSE06's, by our DFT code, 3.6 eV apart. Aligned by the mean electrostatic potential, HSE06's valence-band top lies 0.48 eV below r²SCAN's, and its conduction-band bottom 0.18 eV above r²SCAN's, whose gap is 2.93 eV with the supercell's settings. These values leave out spin–orbit coupling, which hardly changes the ground state's gap. Unless it is said below, a deep level stays put while those edges move, so its depth changes by that edge's shift.", "The defect's levels aren't settled, since at a charge of +3 the whole cell rearranged. Started from the same rearrangement, the perfect supercell gains nothing that matters in PBEsol, so the rearrangement is the defect's own, and reaches too far for this cell.", "The study goes on without counting those runs of the defect, so none of the numbers below is settled. That leaves no calculated state at a charge of +3, though one there may be stable. It may lie far lower, so any formation energy below may be far too high, and any charge beyond those that were calculated is a guess. As the Fermi level rises through the gap, the defect's charge goes from 0 to −1. (0/−1) lies 1.42 eV above the valence-band top and 2.17 eV below the conduction-band bottom: its hole traps itself on a single O (one with 1 B and 3 Ba neighbours). That comes from the closed shell's own orbital, counted from the band edge, which avoids the self-interaction that spreads such a carrier. This level moves with that edge, so HSE06's shift is no part of its depth. A missing state could only deepen the acceptor level.", "At a charge of −1, it has 6 O at 2.47 to 2.84 Å, where Sb had 3 O at 1.95 Å, and lies 0.4 Å off the site. At a charge of 0 the defect has the trapped hole. 68% of its orbital is on one O, with 18% on another O nearby. The first O's bond to B, of 1.39 Å, lengthens by 0.06 Å, and its 3 bonds to Ba, of 2.47 to 2.87 Å, lengthen by between 0.08 and 0.41 Å. The O moves 0.26 Å relative to those neighbours.", "Formation energy, not settled: 3.97 eV with the Fermi level in mid-gap (4.34 eV at the valence-band top and 2.17 eV at the conduction-band bottom), under the conditions of growth that favour the defect most, with chemical potentials, counted from the elements at 0 K, of −4.68 eV for Ba and −0.03 eV for Sb, in equilibrium with solid Sb₂O₃ from the Materials Project, solid BaB₄O₇ from the Materials Project, solid BaSbO(BO₃) (structure by analogy) and solid BaSb₂O₆ from the Materials Project. Under the conditions that favour it least, it costs 0.01 eV more. These energies put the crystal 8 meV per atom above its competing phases of other formulas, which is within the functional's error, so it is taken as level with them, which narrows the chemical potentials' range or fixes them.", "At a charge of 0 the defect can capture an electron from the conduction-band bottom, which frees 2.17 eV. Its luminescence isn't settled, since its levels aren't, so these numbers are only for information. The atoms then move, by 4.3 amu^½ Å in mass-weighted distance, and give 1.10 eV to phonons, so the emission peaks at 1.06 eV. Of that relaxation, 0.32 eV is the correction for the cell's size, mostly for the ions' polarisation beyond it. The motion and its forces are only those within the cell. By the forces that set off that motion, the phonons' mean energy is 80 meV, and so the Huang–Rhys factor is 14. That makes the band 0.70 eV wide at half its height in the cold, and 0.73 eV at 300 K. The two states' parabolas cross 0.26 eV up, which is the classical barrier to capture without light. Any error in HSE06's gap passes into these energies.", "At a charge of +3 at least one starting structure didn't settle, or rearranged the whole cell, and is left out.", "These further numbers aren't settled. A state at a charge of +3 isn't counted, since the whole cell rearranged. If it is counted, then by r²SCAN's own states, at +3, +2, +1, 0 and −1, without the trapped one, (+3/0) lies 0.77 eV above the valence-band top."], "on_the_method": {"known_error": "This sort of defect wasn't checked systematically, but donors' levels deeper than 0.1 eV were 0.4 eV from measured ones on average, and anion vacancies' 0.6 eV; formation energies were 0.5 eV off for Schottky and Frenkel pairs, nearly all in halides, and a like calculation of neutral oxygen vacancies was 0.8 eV off."}}, "run_times": {"this_property": ["Our DFT code, r²SCAN single point (12 atoms, 64 k-points): 6 s on 4 vCPUs (AMD EPYC).", "Our DFT code, HSE06 single point with band energies (12 atoms, 64 k-points, bands at 4 k-points): 79 s on 16 vCPUs (Intel Xeon).", "Our DFT code, r²SCAN single point with band energies (12 atoms, 108 k-points, bands at 4 k-points): 10 s on 4 vCPUs (Intel Xeon).", "Our DFT code, r²SCAN DFPT Γ-point phonons, permittivity and Born charges with their ground state (12 atoms, 64 k-points, further k-points of its own for the field's response): 96 s on 4 vCPUs (Intel Xeon Platinum 8175M).", "Our DFT code, r²SCAN DFPT Γ-point phonons with their ground state (12 atoms, 196 k-points): 26 s on 16 vCPUs (Intel Xeon).", "pydefect, finite-size charge corrections, 25 runs: 2 to 6 s each on 4 vCPUs, summing to 61 s.", "Its runs, timed or not, include those on the perfect crystal, and any on an element, but not those behind its hull of competing phases."]}}